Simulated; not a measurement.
{"property": "binding energies and charge levels of a defect pair", "host": "wurtzite AlN", "formula": "AlN", "space_group": "P6_3mc", "defect": "Sc on a site of Al next to Y on a site of Al", "symbol": "Sc_Al–Y_Al", "method": "The defects' values and the gaps are calculated by DFT, and not measured. The main ones are the hybrid HSE06's, with PBE0's and r²SCAN's beside them where those were obtained. The program is the DFT code, a plane-wave PAW code, at 420 eV, with one mean-value k-point in each supercell. In every functional the cell is held at r²SCAN's lattice, and the host's sites and the distances between them are r²SCAN's. At each charge r²SCAN relaxed many starts in the small cell (sites, bonds made or broken, spins and random moves), and the best of those in the main cell. HSE06 then relaxed the best few at the charges that might be stable, with further starts where a carrier might settle on one atom. PBE0, whose gap is wider, relaxed HSE06's lowest states again. Charged cells have Kumagai and Oba's correction (Phys. Rev. B 89, 195205), by our own code, with the static permittivity. Band edges are the perfect crystal's in the same functional, a hybrid's from a coarse mesh plus r²SCAN's change to a fine one, and they aren't shifted to the measured gap. As a check of the size, r²SCAN's lowest structures were relaxed again in the large cell. There is no spin–orbit coupling, dispersion term or vibrational energy. Each run's spin is collinear and fixed. Open shells with no net spin were tried only on dangling bonds in a covalent crystal, or where some moments had turned over by themselves. Holes on separate anions were mostly tried only with parallel spins, so their net spin is undecided.", "known_error": "Against 60 measured levels of pairs, most of them in Si and none a deep one in an oxide, this method's HSE06 missed by 0.09 eV on average and by at most 0.42, so close levels or spins may be in the wrong order, and 14 of the 60 came out metastable or at or beyond a band's edge. Against 18 measured binding energies HSE06 missed by 0.21 eV on average and by at most 0.74, nearly always binding too strongly. Other functionals' values weren't checked against measurements. Levels in wide-gap oxides and nitrides are probably less sure, since they move with the share of exact exchange. The large cell moved about 95% of r²SCAN's levels and bindings by 0.09 eV or less, though it tends to move a layered host's further. Searching 61 defects again, with three times the random moves, found a lower state in HSE06 for 5 of them, by 0.2 to 0.5 eV, and at 7 of 183 stable charges.", "definitions": "The two parts are nearest neighbours of their kinds of site, and an interstitial lies beside its partner or on an atom beside it. A binding energy is the separate parts' energy less the pair's, so it's positive where they attract. At a fixed charge the parts share it in the cheapest way that their counted states allow, which may leave a hole (h⁺) or an electron (e⁻) to the crystal. At a given Fermi level each has its own stable charge, and electrons come and go at that level. A neutral defect is the lowest of its neutral state and its charged ones with their carriers given to the crystal, at the band's edge or self-trapped. Each charge has the lowest sites, shape and spin that were found for it, so a level may join states on unlike sites. Levels are thermodynamic. Stable charges, structures and unlabelled values are HSE06's. A level at or just beyond an edge is of a localised state, and may lie inside the real gap, above all where HSE06's is too narrow. Another functional's values are for the same charges, from its own valence band, and may lie outside its own gap. They're left out where no such state was obtained in it, or its lowest isn't counted. A state isn't counted if a carrier has over 30% of its weight spread on the far half of the atoms, so shallow, hydrogen-like levels are missing, and such a donor or acceptor shows as charged across the gap. Nor is one in which the host breaks down at an extreme charge, by joining its anions with more holes than the parts bring or by further atoms leaving their sites, though most that have a milder charge's shape do count, as do most pairs with v_O at +2. Such states weren't searched in full. A state's energy is its cell's less the perfect cell's, with its electrons exchanged at the valence band's top and no reservoir for its atoms. Its nearest atoms are in Å from its middle. An atom's moment is the spin in its share of the cell, which can be a neighbour's dangling bond's. A small v is a vacancy.", "notes_with_values_in_HSE06_unless_they_name_another_method": [], "band_gap_eV": {"HSE06": 5.6, "PBE0": 6.32, "r2SCAN": 4.88}, "binding_energies": {"at_fixed_charge": [{"reaction": "Sc_Al(0) + Y_Al(+1) → Sc_Al–Y_Al(+1)", "binding_eV": {"HSE06": -0.03, "PBE0": -0.03, "r2SCAN": -0.04, "r2SCAN_in_the_large_cell": 0.0}}, {"reaction": "Sc_Al(0) + Y_Al(0) → Sc_Al–Y_Al(0)", "binding_eV": {"HSE06": -0.02, "PBE0": -0.02, "r2SCAN": -0.02, "r2SCAN_in_the_large_cell": 0.01}}, {"reaction": "Sc_Al(0) + Y_Al(0) + e⁻ → Sc_Al–Y_Al(-1)", "binding_eV": {"HSE06": 0.2}}], "by_fermi_level_in_HSE06": [{"fermi_level": "the valence band's top", "reaction": "Sc_Al(0) + Y_Al(+1) → Sc_Al–Y_Al(+1)", "binding_eV": {"HSE06": -0.03}}, {"fermi_level": "mid-gap", "reaction": "Sc_Al(0) + Y_Al(0) → Sc_Al–Y_Al(0)", "binding_eV": {"HSE06": -0.02}}, {"fermi_level": "the conduction band's bottom", "reaction": "Sc_Al(0) + Y_Al(0) + e⁻ → Sc_Al–Y_Al(-1)", "binding_eV": {"HSE06": 0.2}}], "between_neutral_defects_in_HSE06": {"binding_eV": {"HSE06": -0.02}, "with_their_carriers_in_the_crystal": []}, "further_apart_in_r2SCAN": {"charge": 0, "about": "Some pairings beyond nearest neighbours, on the nearest pair's kinds of site, each relaxed once at its spin, with no search. A negative energy means that it's bound more strongly.", "pairings": [{"sites_apart_Å": 4.37, "energy_above_the_nearest_pair_eV": {"r2SCAN": -0.03}}]}}, "stable_charges_in_HSE06": [1, 0, -1], "charge_transition_levels": [{"transition": "(+1/0)", "above_valence_band_eV": {"HSE06": 0.11, "PBE0": 0.47, "r2SCAN": -0.26, "r2SCAN_in_the_large_cell": -0.26}, "below_conduction_band_in_HSE06_eV": 5.49}, {"transition": "(0/-1)", "above_valence_band_eV": {"HSE06": 5.38, "PBE0": 5.75, "r2SCAN": 4.79, "r2SCAN_in_the_large_cell": 4.75}, "below_conduction_band_in_HSE06_eV": 0.22}], "parts_alone": {"Sc_Al": {"stable_charges_in_HSE06": [0], "charge_transition_levels": [], "levels_at_or_just_beyond_an_edge_in_HSE06": [{"transition": "(0/-1)", "above_valence_band_eV": {"HSE06": 5.73, "PBE0": 6.12, "r2SCAN": 5.12, "r2SCAN_in_the_large_cell": 5.1}, "below_conduction_band_in_HSE06_eV": -0.14, "below_conduction_band_in_PBE0_eV": 0.21}]}, "Y_Al": {"stable_charges_in_HSE06": [1, 0], "charge_transition_levels": [{"transition": "(+1/0)", "above_valence_band_eV": {"HSE06": 0.12, "PBE0": 0.48, "r2SCAN": -0.23, "r2SCAN_in_the_large_cell": -0.25}, "below_conduction_band_in_HSE06_eV": 5.48}], "levels_at_or_just_beyond_an_edge_in_HSE06": [{"transition": "(0/-1)", "above_valence_band_eV": {"HSE06": 5.86, "PBE0": 6.24, "r2SCAN": 5.24, "r2SCAN_in_the_large_cell": 5.26}, "below_conduction_band_in_HSE06_eV": -0.26, "below_conduction_band_in_PBE0_eV": 0.08}]}}, "states": [{"method": "HSE06", "charge": 2, "stable_for_fermi_levels_eV": null, "net_spin_μB": 0, "structure": "One Sc lies on a 4-fold site of Al, with 4 N at 2.02 to 2.06 Å. One Y lies on a 4-fold site of Al, with 5 N at 2.15 to 2.75 Å. Those two atoms are 3.30 Å apart.", "energy_eV": {"HSE06": -4908.944}, "of_which_Kumagai_Oba_correction_eV": 1.053}, {"method": "HSE06", "charge": 1, "stable_for_fermi_levels_eV": [0.0, 0.11], "net_spin_μB": 1, "structure": "One Sc lies on a 4-fold site of Al, with 5 N at 2.02 to 2.82 Å. One Y lies on a 4-fold site of Al, with 5 N at 2.14 to 2.90 Å. Those two atoms are 3.20 Å apart. Its largest moments, in μB, are 0.68 on N.", "energy_eV": {"HSE06": -4909.869}, "of_which_Kumagai_Oba_correction_eV": 0.405, "nearest_atoms": ["Sc 0.87 0.45 -1.27", "Y -0.87 -0.45 1.27", "N 2.53 -0.58 -1.77", "N 0.81 2.41 -1.76", "N 0.97 0.51 0.78", "N -0.90 -0.56 -1.63", "N -0.75 -2.51 0.72", "N -0.76 -0.48 3.45", "N -2.69 0.64 0.64"], "next_state_found": {"method": "HSE06", "higher_by_eV": {"HSE06": 0.06}, "net_spin_μB": 1, "structure": "One Y lies on a 4-fold site of Al, with 5 N at 2.13 to 3.08 Å. One Sc lies on a 4-fold site of Al, with 5 N at 2.02 to 2.85 Å. Those two atoms are 3.26 Å apart. Its largest moments, in μB, are 0.65 on N."}}, {"method": "HSE06", "charge": 0, "stable_for_fermi_levels_eV": [0.11, 5.38], "net_spin_μB": 0, "structure": "One Sc lies on a 4-fold site of Al, with 5 N at 2.02 to 2.82 Å. One Y lies on a 4-fold site of Al, with 5 N at 2.15 to 2.98 Å. Those two atoms are 3.21 Å apart.", "energy_eV": {"HSE06": -4909.76}, "of_which_Kumagai_Oba_correction_eV": 0, "nearest_atoms": ["Sc 0.82 0.48 -1.30", "Y -0.82 -0.48 1.30", "N 2.48 -0.56 -1.80", "N 0.76 2.44 -1.79", "N 0.98 0.57 0.73", "N -0.94 -0.54 -1.68", "N -2.58 0.58 0.67", "N -0.80 -2.54 0.67", "N -0.80 -0.46 3.49"], "next_state_found": {"method": "HSE06", "higher_by_eV": {"HSE06": 0.05}, "net_spin_μB": 0, "structure": "One Y lies on a 4-fold site of Al, with 5 N at 2.15 to 2.84 Å. One Sc lies on a 4-fold site of Al, with 4 N at 2.01 to 2.05 Å. Those two atoms are 3.23 Å apart."}}, {"method": "HSE06", "charge": -1, "stable_for_fermi_levels_eV": [5.38, 5.6], "net_spin_μB": 1, "structure": "One Sc lies on a 4-fold site of Al, with 4 N at 2.04 to 2.11 Å. One Y lies on a 4-fold site of Al, with 5 N at 2.15 to 3.00 Å. Those two atoms are 3.05 Å apart. Its largest moments, in μB, are 0.34 on Sc and 0.21 on Y.", "energy_eV": {"HSE06": -4904.384}, "of_which_Kumagai_Oba_correction_eV": -0.013, "nearest_atoms": ["Sc -1.52 0.01 0.01", "Y 1.52 -0.01 -0.01", "N -0.09 -1.22 -0.75", "N -1.61 1.95 -0.67", "N -1.59 -0.06 2.11", "N -3.24 -1.04 -0.61", "N 1.57 2.05 -0.70", "N 3.32 -1.11 -0.66", "N 1.57 -0.06 2.20"], "next_state_found": {"method": "HSE06", "higher_by_eV": {"HSE06": 0.05}, "net_spin_μB": 1, "structure": "One Sc lies on a 4-fold site of Al, with 4 N at 2.03 to 2.12 Å. One Y lies on a 4-fold site of Al, with 5 N at 2.15 to 2.94 Å. Those two atoms are 3.01 Å apart. Its largest moments, in μB, are 0.34 on Sc and 0.15 on Y."}}, {"method": "HSE06", "charge": -2, "stable_for_fermi_levels_eV": null, "net_spin_μB": 2, "structure": "One Sc lies on a 4-fold site of Al, with 4 N at 2.10 to 2.15 Å. One Y lies on a 4-fold site of Al, with 5 N at 2.17 to 2.89 Å. Those two atoms are 2.85 Å apart. Its largest moments, in μB, are 0.64 on Sc and 0.39 on Y.", "energy_eV": {"HSE06": -4898.45}, "of_which_Kumagai_Oba_correction_eV": 0.381}], "search": {"charges_tried": [-2, -1, 0, 1, 2, 3, 4], "r2SCAN_relaxations_in_the_small_cell": 361, "r2SCAN_relaxations_in_the_main_cell": 37, "HSE06_relaxations": 17}, "host_crystal": {"lattice": "relaxed in r²SCAN", "primitive_cell_Å": ["3.1066 0.0000 0.0000", "-1.5533 2.6904 0.0000", "0.0000 0.0000 4.9785"], "atoms_Å": ["Al 0.0000 1.7936 0.0010", "Al 1.5533 0.8968 2.4902", "N 0.0000 1.7936 1.9008", "N 1.5533 0.8968 4.3900"], "static_permittivity_in_r2SCAN_xx_yy_zz": [7.7, 7.7, 9.1], "supercells": {"small": {"atoms": 72, "nearest_image_Å": 9.6}, "main": {"atoms": 160, "nearest_image_Å": 12.4, "matrix": [[-4, 0, 0], [1, -2, 2], [2, 5, 0]], "k_point": [0.188, 0.145, 0.25]}, "large": {"atoms": 320, "nearest_image_Å": 15.9}}}, "run_times": ["search of many r²SCAN relaxations, four at a time, in the small cell, 9 runs (72 atoms): 343 to 1,047 s each on 16 vCPUs (AMD EPYC).", "r²SCAN relaxation, in the main cell, 41 runs: 26 to 208 s each on 8 vCPUs (AMD EPYC, Intel Xeon).", "HSE06 band edges, in the primitive cell (4 atoms): 8 s on 32 vCPUs (AMD EPYC).", "r²SCAN band edges, in the primitive cell, 2 runs (4 atoms): 6 to 10 s each on 32 vCPUs (AMD EPYC).", "HSE06 relaxation, in the main cell, 18 runs: 5 to 12 s each on one H100.", "r²SCAN relaxation, in the large cell: 29 s on 32 vCPUs (AMD EPYC).", "r²SCAN relaxation, in the large cell, 3 runs: 5 to 8 s each on one H100.", "PBE0 relaxation, in the main cell, 4 runs: 4 to 7 s each on one H100.", "PBE0 band edges, in the primitive cell (4 atoms): 9 s on 32 vCPUs (AMD EPYC)."]}